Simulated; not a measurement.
{"formula": "Ag6SnBi", "space_group": "Pmm2", "property": "relaxed structure and formation energy", "method": {"name": "r²SCAN", "program": "our DFT code", "known_error": "On alloys and other crystals with few anions or none in our tests, it missed measured formation enthalpies by 0.05 eV per atom and volumes by 1.5% on average. Its competing phases and elements may have used any of our builds. Put on one zero, their energies agreed within 0.13 meV per atom in nine of ten, but about one magnetic run in fifty ended in another state."}, "notes": ["A learned potential took the relaxation's first steps, and DFT finished it. No distortion of lower symmetry was looked for, except any that an order of spins or orbitals brings, so the crystal may be unstable against one.", "The values with spin–orbit coupling rest on a further run, with no atom moved. All the others leave it out. In our tests on six compounds, our DFT code and VASP differed by 0.01 eV per atom on average in the coupling's effect on the formation energy.", "The hull is built from a list of measured and predicted phases of these elements, in the same method. Most of those were relaxed by a learned potential and then loosely by DFT, which in a few left the potential's cell as it was.", "In our tests the cohesive energies of 22 transition metals missed by 0.4 eV per atom on average, and a compound carries its elements' errors in proportion.", "Without spin–orbit coupling, which lowers free atoms of Tl, Pb, Bi and Po, the cohesive energy is too high.", "The states at the Fermi level are averaged over about 0.1 eV.", "A label such as Ag1 counts that element's sites, in the structure's order.", "The formation energy is relative to fcc Ag, grey Sn and rhombohedral Bi.", "r²SCAN puts grey tin, the reference for Sn, about 0.1 eV per atom too far below white tin, the metal (against the real difference in Mehl et al., arXiv:2010.07168). So a metal's formation energy can be about 0.1 eV too high for each Sn atom, as our fit to measured intermetallics also finds, with a wide scatter. That changes its energy above the hull only where elemental Sn is a competing phase."], "values": {"formation_energy_eV_per_atom": 0.05, "energy_above_hull_meV_per_atom": 50, "cohesive_energy_eV_per_atom": 2.8, "band_gap_eV": 0.0, "states_at_fermi_level_per_eV_per_atom": 0.25, "unenhanced_sommerfeld_coefficient_mJ_per_K2_per_mol_of_atoms": 0.59, "density_g_per_cm3": 10.27, "volume_Å3_per_atom": 19.7, "magnetic_order": "none", "formation_energy_with_spin_orbit_eV_per_atom": 0.061, "band_gap_with_spin_orbit_eV": 0.0, "states_at_fermi_level_with_spin_orbit_per_eV_per_atom": 0.22, "dimensions_of_bonding": 3, "is_polar": true, "nearest_neighbours_Å": {"Ag–Ag": 2.89, "Ag–Sn": 2.97, "Ag–Bi": 3.05}, "neighbours": {"Ag1": "8 Ag (2 at 2.89, 4 at 2.98 and 2 at 3.35 Å), 2 Sn at 3.08 Å and 2 Bi at 3.11 Å [anticuboctahedron]", "Ag2": "8 Ag (4 at 2.96, 2 at 3.00 and 2 at 3.11 Å), 2 Sn at 2.97 Å and 2 Bi at 3.07 Å [anticuboctahedron]", "Ag3": "8 Ag at 2.89 to 3.35 Å, 2 Sn at 3.04 and 3.05 Å and 2 Bi at 3.05 Å [anticuboctahedron]", "Ag4": "8 Ag at 2.93 to 3.20 Å, 2 Sn at 2.98 Å and 2 Bi at 3.08 and 3.14 Å [anticuboctahedron]", "Sn": "12 Ag at 2.97 to 3.08 Å [anticuboctahedron]", "Bi": "12 Ag at 3.05 to 3.14 Å [anticuboctahedron]"}, "lowest_mixture_of_other_formulas": [{"formula": "Ag", "share_of_atoms": 0.75}, {"formula": "Bi", "share_of_atoms": 0.125}, {"formula": "Sn", "share_of_atoms": 0.125}], "energy_above_that_mixture_meV_per_atom": 50}, "structure": {"cell": {"a": 4.802, "b": 6.143, "c": 5.344}, "sites": [["Ag", "1a", 0, 0, 0], ["Ag", "1d", 0.5, 0.5, 0.3754], ["Ag", "2g", 0, 0.2619, 0.5498], ["Ag", "2h", 0.5, 0.2603, 0.8637], ["Sn", "1b", 0, 0.5, 0.048], ["Bi", "1c", 0.5, 0, 0.37]], "relaxed_in": "r²SCAN", "before_relaxation": {"source": "a calculated one, made by putting other elements into a structure from the Materials Project or the Crystallography Open Database and relaxing it with the learned potential PET-OMat", "space_group": "Pmm2", "cell": {"a": 4.887, "b": 6.195, "c": 5.37}, "sites": [["Ag", "1a", 0, 0, 0], ["Ag", "1d", 0.5, 0.5, 0.3753], ["Ag", "2g", 0, 0.2621, 0.5481], ["Ag", "2h", 0.5, 0.261, 0.8627], ["Sn", "1b", 0, 0.5, 0.0483], ["Bi", "1c", 0.5, 0, 0.3643]]}}, "notes_on_the_results": {"notes": ["Another structure of this formula, one from Alexandria in space group P-6m2, lies 7 meV per atom above the crystal.", "No lower state came from starting with parallel spins."]}, "run_times": {"relaxation_and_ground_state": ["The learned potential PET-MAD, first guess at the structure, which DFT may not use (8 atoms): 11 s on 4 vCPUs (AMD EPYC).", "Our DFT code, r²SCAN single point, 5 runs (8 atoms): from 10 s (200 k-points, light settings) to 37 s (560 k-points) on 4 vCPUs, summing to 99 s.", "Our DFT code, r²SCAN relaxation, 2 runs (8 atoms, 5 steps): 30 s (240 k-points) and 53 s (560 k-points) on 4 vCPUs (Intel Xeon 6975P-C).", "Our DFT code, r²SCAN single point with band energies (8 atoms, 300 k-points, bands at 250 k-points): 38 s on 4 vCPUs (Intel Xeon 6975P-C).", "Our DFT code, r²SCAN single point with density of states (8 atoms, 108 k-points, 864-point k-mesh for the density of states): 20 s on 4 vCPUs (AMD EPYC 9R45).", "Our DFT code, r²SCAN+SOC single point with density of states (8 atoms, 108 k-points, 864-point k-mesh for the density of states): 29 s on 16 vCPUs (AMD EPYC).", "Together these used 24 vCPU-minutes."]}}